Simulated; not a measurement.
{"step": "Rh(EtCp)(chd)* + O* → Rh(cyclo[CH2CHCHCHCHCH])(EtCp)* + OH*", "abbreviations": {"EtCp": "ethylcyclopentadienyl, C7H9", "chd": "1,3-cyclohexadiene, C6H8"}, "face": "Rh(100)", "about": "Part of a network of reactions for the thermal atomic layer deposition of Rh on itself. The slab was cut from the crystal at rev-vdW-DF2's lattice (a = 3.811 Å), and is 7.6 Å thick, with its lowest 60% of atoms held. In rev-vdW-DF2 its surface energy is 14% above that of the lowest face that was tried, (111). In rev-vdW-DF2's tests of this slab with Cl, CO and an adatom, a finer k-mesh than the energies' moved an energy of adsorption by up to 0.01 eV (0.6%), a wider cell (where the site was the same) by 0.007 eV (0.4%), and more held layers by 0.02 eV (1.1%), where the percentages are of those energies' mean size.", "method": "Plane-wave PAW DFT in our DFT code. rev-vdW-DF2 made the structures and vibrations, from starts that learned potentials proposed, and r²SCAN+rVV10, optB88-vdW and RPBE are single points on those structures. optB88-vdW is close kin to rev-vdW-DF2, so their agreement shows little, and RPBE has no dispersion, so it binds large fragments too weakly. A star marks what is adsorbed. Each fragment is alone in its cell on a clean face, where a film that grows is crowded and rough. Energies are electronic, with no zero-point energy unless they say so. The slab is Rh125, with its lowest 75 atoms held, in a cell of 1.82 nm² by 27.5 Å, with a dipole correction. Its k-mesh is 2×2 shifted for structures and 3×3 shifted for energies, which are extrapolated from a Gaussian smearing of 0.2 eV. Each energy had a search for lower electronic states. rev-vdW-DF2's also tested for a magnet, and the other methods have spin only where it found one. Wavenumbers are with the slab held still, so by the reduced mass the stretch of a bond to one of its atoms is too low, by up to about half where that atom is much the lighter. Reactants and products are each at their lowest found, and apart, from runs that aren't among those timed here. For a metal complex that any cycle doses, a whole silane, H2, O2, O3 and N2O, that is only among the forms in which it lands from the gas. Atoms count as bonded within 1.22 times the sum of their covalent radii plus 0.1 Å, and hollows of different stacking aren't told apart.", "search": "The learned potential PET-MAD began 36 scans and 80 guesses with the bonds half made, and refined the lowest, which it also tried at 24 other places. Another learned potential climbed from 32 copies of the lowest tops. DFT tried 3 of the lowest paths, and a lower one may exist. Moves between sites and conformers are taken to be faster than the step. One calculator jumped between all these structures, which is the likely cause of any warning on its trajectory's energy.", "known_errors": ["Against 15 barriers of small molecules on Ru, Rh, Ir and NiAl, derived from measurements (three are those of functionals that match molecular beams, one of them RPBE), the mean absolute error was 0.41 eV (46% of the mean size) in rev-vdW-DF2, 0.50 (55%) in r²SCAN+rVV10, 0.35 (39%) in optB88-vdW and 0.16 (18%) in RPBE. On average rev-vdW-DF2 put the 7 from the gas 0.56 eV (77%) too low, the 5 splittings on the surface 0.29 eV (31%) too low and the 3 recombinations 0.28 eV (22%) too high. In rev-vdW-DF2, 29 differences between them of over 0.2 eV (0.87 on average) were 58% off, and 86% had the right sign. So rev-vdW-DF2 missed our pass mark (0.2 eV and 25%, with differences under 50% off and 85% right in sign). RPBE met it. Trends between faces are barely tested. No measured case had a halogen, a precursor or a large ligand, or was on Mo or a silicide.", "In all 26 whole reactions that were checked against tabulated enthalpies (of metal halides, carbonyls and RuO₄), all four methods put the way from the gaseous precursor to the film too far uphill, by a mean 1.6 to 1.9 eV a molecule (47% to 57% of the mean size). Their spread doesn't show this error, and how it's shared among the steps is unknown.", "A random 162 steps were searched again on PET-MAD alone, about three times as hard and from another seed. In rev-vdW-DF2 its top was over 0.1 eV lower (about 14% of a typical barrier) in 24, and that much higher in 11. Only 10 of the lower ones were converged saddles that lead to the products, and those were at most 0.5 eV lower.", "As a test of the program alone, VASP made r²SCAN+rVV10 single points on the same structures for 1099 steps of smaller fragments without spin. Its barriers differed from our DFT code's by a mean 0.004 eV (0.6% of their mean size), and by at most 0.03."], "outcome": "The top is a saddle that was converged on DFT's forces, with a negative curvature along its mode. DFT relaxations from its two sides gave the structures before and after it. Those could stop at 0.05 eV/Å, so either may be a shelf and no true minimum.", "reaction_energy_eV": {"rev-vdW-DF2": -3.5, "r²SCAN+rVV10": -3.88, "optB88-vdW": -3.36, "RPBE": -2.17, "range": "1.71 eV, 53% of their mean size (0.52 eV without RPBE)", "signs": "agree"}, "in_rev-vdW-DF2": {"apart": {"Rh(EtCp)(chd)*": "C to 1 Rh (×5)", "O*": "O to 4 Rh", "Rh(cyclo[CH2CHCHCHCHCH])(EtCp)*": "Rh to 4 Rh; C to 1 Rh (×10)", "OH*": "O to 2 Rh"}, "along_the_path": {"before": {"eV_against_the_top_on_the_structures_mesh": -1.59, "parting_C27–H28_Å": 1.1, "forming_H28–O32_Å": 4.77, "bonded": "C to 1 Rh (×5); O to 4 Rh"}, "top": {"eV_against_the_top_on_the_structures_mesh": 0.0, "parting_C27–H28_Å": 1.45, "forming_H28–O32_Å": 1.18, "bonded": "C to 1 Rh (×2); O to 4 Rh"}, "after": {"eV_against_the_top_on_the_structures_mesh": -0.98, "parting_C27–H28_Å": 5.33, "forming_H28–O32_Å": 0.98, "bonded": "C to 1 Rh (×3); O to 4 Rh"}}, "at_the_top": {"bonds_to_the_slab_Å": {"C12–Rh(s)": [2.21], "C14–Rh(s)": [2.19], "O32–Rh(s)": [2.17, 2.2, 2.29, 2.31]}, "own_bonds_Å": {"C2–C6": 1.53, "Rh1–C9": 2.33, "C6–C9": 1.5, "Rh1–C10": 2.31, "C9–C10": 1.42, "Rh1–C12": 2.29, "C10–C12": 1.45, "Rh1–C14": 2.21, "C12–C14": 1.47, "C14–H15": 1.14, "Rh1–C16": 2.2, "C9–C16": 1.44, "C14–C16": 1.44, "Rh1–C18": 2.12, "Rh1–C20": 2.11, "C18–C20": 1.43, "Rh1–C22": 2.17, "C20–C22": 1.43, "C22–C24": 1.52, "C24–C27": 1.51, "Rh1–C30": 2.36, "C18–C30": 1.43, "C27–C30": 1.43, "H28–O32": 1.18}, "bader_charge_e": -0.41, "bader_charges_e": {"Rh1": 0.44, "C2": 0.04, "C6": 0.07, "C9": -0.04, "C10": -0.09, "C12": -0.17, "C14": -0.2, "C16": -0.09, "C18": -0.09, "C20": -0.07, "C22": -0.08, "C24": 0.05, "C27": -0.12, "C30": -0.07, "O32": -0.93}, "work_function_eV": {"clean": 5.37, "with_it": 4.17}, "d_band_centre_of_the_bonded_atoms_when_clean_eV": -1.69, "largest_move_of_a_slab_atom_Å": 0.06, "wavenumbers_cm-1": "1282i 24 30 36 49 71 76 82 93 110 137 149 177 195 208 231 240 257 289 326 336 347 385 414 437 503 541 548 553 567 611 624 662 715 764 779 803 820 825 831 846 859 870 883 915 925 933 971 979 979 991 1007 1015 1045 1052 1057 1106 1120 1158 1164 1178 1186 1224 1241 1261 1272 1287 1302 1304 1354 1364 1366 1409 1410 1413 1421 1443 1454 1461 1462 2465 2691 2858 2898 2910 2948 2956 2963 3013 3021 3051 3052 3082 3098 3129 3134", "structure_Å": "Rh1 0.00 0.00 4.05; C2 -3.42 -0.87 5.78; H3 -2.46 -1.01 6.30; H4 -4.21 -0.74 6.54; H5 -3.65 -1.78 5.21; C6 -3.36 0.36 4.86; H7 -3.23 1.28 5.46; H8 -4.33 0.47 4.34; C9 -2.29 0.30 3.82; C10 -1.64 1.41 3.24; H11 -1.78 2.45 3.53; C12 -0.81 0.97 2.14; H13 0.13 1.51 1.87; C14 -0.92 -0.50 2.09; H15 -0.05 -1.15 1.74; C16 -1.81 -0.88 3.16; H17 -2.13 -1.91 3.35; C18 1.28 0.63 5.63; H19 0.95 1.40 6.32; C20 0.91 -0.75 5.79; H21 0.30 -1.08 6.63; C22 1.30 -1.60 4.72; H23 0.89 -2.61 4.70; C24 2.66 -1.43 4.05; H25 3.46 -1.86 4.69; H26 2.68 -2.01 3.11; C27 2.92 0.04 3.78; H28 2.72 0.17 2.35; H29 3.96 0.36 3.60; C30 2.11 0.97 4.51; H31 2.27 2.03 4.32; O32 2.77 0.16 1.18; Rh(s) -1.23 1.53 0.04; Rh(s) -1.24 -1.20 0.04; Rh(s) 1.52 1.54 0.01; Rh(s) 1.53 -1.19 0.02; Rh(s) 4.22 1.53 0.02; Rh(s) 4.22 -1.18 0.02"}}, "notes": ["Rh(EtCp)(chd)* is taken as it lands from the gas, with no full bond from its Rh to the slab. A form with one may be much lower, and may be the one in which it lands on another face.", "Whatever has over nine atoms other than H is in a wider cell than the rest. Each energy is taken against its own cell's clean slab."], "doubts": ["Some of these results are doubtful; see the notes after them."], "notes_on_the_results": {"doubts": ["Rh(cyclo[CH2CHCHCHCHCH])(EtCp)* has a ring that lies on the slab, and holds its Rh by only one carbon, so it's well on the way to splitting."]}, "run_times": ["a search for a fragment's poses with the learned potential PET-MAD (156 atoms): 2,866 s on 16 vCPUs (Intel Xeon).", "a search for a step's saddles with the learned potential PET-MAD (157 atoms): 9,812 s on 16 vCPUs (Intel Xeon).", "rev-vdW-DF2 search for a saddle and its ends in our DFT code, with the learned potential PET-MAD choosing the steps, 3 runs (157 atoms): 4,661 to 28,626 s each on 16 vCPUs (Intel Xeon).", "rev-vdW-DF2 relaxation of a slab in our DFT code (125 atoms): 209 s on 16 vCPUs (Intel Xeon).", "a run of our DFT code that needed more memory, 2 runs (125 to 157 atoms): 331 to 1,071 s each on 16 vCPUs (AMD EPYC, Intel Xeon).", "rev-vdW-DF2 single point on a slab in our DFT code, with a search for lower electronic states, 2 runs (125 to 157 atoms): 748 to 957 s each on 32 vCPUs (Intel Xeon).", "r²SCAN+rVV10 single point on a slab in our DFT code, with a search for lower electronic states, 2 runs (125 to 157 atoms): 399 to 551 s each on 16 vCPUs (AMD EPYC, Intel Xeon).", "optB88-vdW single point on a slab in our DFT code, with a search for lower electronic states, 2 runs (125 to 157 atoms): 202 to 224 s each on 16 vCPUs (AMD EPYC).", "RPBE single point on a slab in our DFT code, with a search for lower electronic states, 2 runs (125 to 157 atoms): 101 to 242 s each on 16 vCPUs (AMD EPYC, Intel Xeon).", "rev-vdW-DF2 single point on a slab in our DFT code, with a search for lower electronic states (125 atoms): 273 s on 16 vCPUs (Intel Xeon).", "searches for saddles and their ends with a learned potential, and not DFT (157 atoms): 40 s on one shared H100.", "rev-vdW-DF2 relaxation of a held top in our DFT code, with the learned potential PET-MAD choosing the steps (157 atoms): 393 s on 16 vCPUs (Intel Xeon).", "rev-vdW-DF2 force constants of an adsorbate by finite differences in our DFT code, 6 runs (157 atoms): 1,423 to 2,330 s each on 16 vCPUs (AMD EPYC, Intel Xeon)."]}